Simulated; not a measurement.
{"formula": "Y2Ni3PtGa4", "space_group": "P-4m2", "property": "plasma frequency and Fermi velocity", "method": {"name": "r²SCAN", "program": "The DFT code and BoltzTraP2 26.3.1", "known_error": "In our tests on 28 metals, its plasma frequencies missed the measured ones by 13% in the median and were mostly too high, most of all in the magnets Fe and FeSn, at 1.7 and 2.6 times the measured."}, "notes": ["BoltzTraP2 interpolated the bands from 765 irreducible k-points. The sums over the Fermi surface are at 300 K, without spin–orbit coupling. The plasma frequency is Drude's, unscreened. All electrons are taken to have one mean free path λ, which isn't calculated. Correlations that make electrons heavier are left out."], "values": {"plasma_frequency_eV": 4.28, "rms_fermi_velocity_1e5_m_per_s": 4.51, "resistivity_times_mean_free_path_1e-16_ohm_m2": 13.1, "lowest_plasma_frequency_eV": 2.98, "highest_plasma_frequency_eV": 4.8, "resistivity_times_mean_free_path_along_best_axis_1e-16_ohm_m2": 10.5, "resistivity_times_mean_free_path_along_worst_axis_1e-16_ohm_m2": 25.8}, "structure": {"cell": {"a": 4.003, "c": 10.255}, "sites": [["Y", "2g", 0, 0.5, 0.2615], ["Ni", "1a", 0, 0, 0], ["Ni", "2g", 0, 0.5, 0.6312], ["Pt", "1b", 0.5, 0.5, 0], ["Ga", "1c", 0.5, 0.5, 0.5], ["Ga", "1d", 0, 0, 0.5], ["Ga", "2g", 0, 0.5, 0.8585]], "relaxed_in": "r²SCAN", "starting_structure": "a calculated one from the Alexandria database"}, "ground_state": {"method": "r²SCAN", "program": "dft", "energy_above_hull_meV_per_atom": 35, "magnetic_order": "none"}, "notes_on_the_results": {"notes": ["The plasma frequency is 4.80 eV in the ab plane and 2.98 along c, with a root mean square of 4.28. On their own k-mesh, these sums have 0.56 states per eV and atom at the Fermi level.", "The resistivity times λ is 10.5 × 10⁻¹⁶ Ω m² in the ab plane and 25.8 along c, with a harmonic mean of 13.1."]}, "run_times": {"this_property": ["r²SCAN single point with band energies (10 atoms, 256 k-points, bands at 56 k-points): 27 s on 4 vCPUs (AMD EPYC).", "r²SCAN single point with band energies, 6 runs (10 atoms, 256 k-points): from 14 s (bands at 135 k-points) to 29 s (bands at 765 k-points) on 16 vCPUs (AMD EPYC), summing to 2.3 min.", "BoltzTraP2, band interpolation and Boltzmann transport, 4 runs (10 atoms, 10 bands): from 6 s (56 irreducible k-points) to 13 s (765 irreducible k-points) on 4 vCPUs (AMD EPYC), summing to 33 s.", "Together these used 40 vCPU-minutes."]}}